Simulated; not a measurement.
{"formula": "ZnCoFe4O8", "space_group": "R3m", "property": "Bader charges", "method": {"name": "r²SCAN+U (U = 2.3 eV on Co and 2.5 eV on Fe), with Bader's analysis of the density", "program": "our DFT code", "known_error": "In our tests on over 100 crystals, our DFT code's and VASP's mean charges of an element differed by 0.01 e in the median, and by about 0.3 e at most, in perchlorates, where our DFT code's match a calculation with all the electrons."}, "notes": ["Sites are numbered by element in the order of the structure's list, and are given only where an element's atoms differ by 0.05 e or more.", "A Bader charge is not an oxidation state: in a salt it's usually smaller, and in an alloy it also counts how the atoms share the space.", "Our own script averages the atoms' charges, and gives any maximum of the density on a bond between two like atoms of a non-metal or metalloid to those atoms.", "The remaining notes are on the crystal's structure and ground state.", "In our tests on oxides, the gap in r²SCAN with a U missed measured ones by 0.5 eV on average, and was about as often too wide as too narrow.", "r²SCAN+U can choose the wrong magnetic order, or give one to a crystal that really has none."], "caution": "The crystal's structure or ground state is in some doubt; see the notes after the results.", "values": {"mean_charges_e": {"Zn": 1.37, "Co": 1.37, "Fe": 1.89, "O": -1.29}, "charges_of_unlike_sites_e": {"Fe1": 1.84, "Fe2": 1.91}, "mean_basin_volumes_Å3": {"Zn": 8.4, "Co": 11.0, "Fe": 8.0, "O": 12.3}}, "structure": {"cell": {"a": 5.962, "c": 14.606}, "sites": [["Zn", "3a", 0, 0, 0], ["Co", "3a", 0, 0, 0.3766], ["Fe", "3a", 0, 0, 0.6218], ["Fe", "9b", 0.169, 0.831, 0.8318], ["O", "3a", 0, 0, 0.2413], ["O", "3a", 0, 0, 0.754], ["O", "9b", 0.1558, 0.8442, 0.0896], ["O", "9b", 0.1733, 0.8267, 0.5772]], "relaxed_in": "r²SCAN+U (U = 2.3 eV on Co and 2.5 eV on Fe)", "starting_structure": "a calculated one from the Materials Project"}, "ground_state": {"method": "r²SCAN+U", "program": "our DFT code", "energy_above_hull_meV_per_atom": 24, "magnetic_order": "ferrimagnetic"}, "notes_on_the_results": {"notes": ["The remaining notes are on the crystal's structure and ground state.", "Another structure of this formula, one from the Materials Project in space group F-43m, lies 18 meV per atom below the crystal."]}, "run_times": {"this_property": ["Our DFT code, r²SCAN+U single point with Bader charges (14 atoms, 320 k-points, spin-polarised): 97 s on 4 vCPUs (AMD EPYC)."]}}